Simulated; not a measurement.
{"formula": "Y2FeAl8", "space_group": "P4/mmm", "property": "magnetic ordering temperature, exchange couplings and magnons", "method": {"name": "r²SCAN linear response, with a classical Monte Carlo", "program": "The DFT code and UppASD 6.0.2"}, "notes": ["The spins are turned slightly, with all the electrons free to relax, and the energy is mapped on E = −Σ J e·e over pairs of unit vectors, so a positive J favours parallel spins.", "The Curie–Weiss temperature is much rougher than an ordering temperature, and can have the wrong sign where couplings compete.", "A coupling's neighbours are the number of such pairs that an atom of its first site has, on average.", "The remaining notes are on the crystal's structure and ground state.", "r²SCAN puts the magnetic metals Cr, Fe and Co too low in energy beside many of their compounds, so one that has been made can seem unstable, most of all where that element is among its competing phases.", "r²SCAN can give a metal moments that are too large, or that the real one lacks, and can choose the wrong order."], "caution": "Some of these results are doubtful; see the notes after them.", "values": {"neel_temperature_K": 571, "mean_field_temperature_K": 788, "curie_weiss_temperature_K": -395, "model_keeps_the_order": true, "magnon_bandwidth_meV": 376, "fastest_magnon_speed_km_per_s": 180, "mean_spins_with_what_they_induce_μB": {"Fe": 1.22}, "chief_couplings": [{"pair": "Fe–Fe", "distance_Å": 4.22, "neighbours": 4, "spins": "opposed", "J_meV": -33.5}, {"pair": "Fe–Fe", "distance_Å": 5.97, "neighbours": 4, "spins": "parallel", "J_meV": 8.6}, {"pair": "Fe–Fe", "distance_Å": 8.44, "neighbours": 4, "spins": "parallel", "J_meV": 2.1}, {"pair": "Fe–Fe", "distance_Å": 9.44, "neighbours": 8, "spins": "opposed", "J_meV": -1.7}, {"pair": "Fe–Fe", "distance_Å": 12.66, "neighbours": 8, "spins": "opposed", "J_meV": -1.2}, {"pair": "Fe–Fe", "distance_Å": 12.66, "neighbours": 4, "spins": "opposed", "J_meV": -0.1}]}, "structure": {"cell": {"a": 4.221, "c": 11.155}, "sites": [["Y", "2g", 0, 0, 0.3077], ["Fe", "1a", 0, 0, 0], ["Al", "2e", 0, 0.5, 0.5], ["Al", "2h", 0.5, 0.5, 0.308], ["Al", "4i", 0, 0.5, 0.1165]], "relaxed_in": "r²SCAN", "starting_structure": "a calculated one from the Alexandria database"}, "ground_state": {"method": "r²SCAN", "program": "dft", "energy_above_hull_meV_per_atom": 36, "magnetic_order": "antiferromagnetic"}, "notes_on_the_results": {"notes": ["In this calculation it is a metal.", "All of one atom's couplings add up to: Fe +204 meV. In such a sum each counts as positive where it favours this order. The model fades them out between 12 and 24 Å, and each sum is of the faded ones, though the chief couplings are given whole. In the model, parallel spins lie 153 meV per spin above this order, with the structure held.", "In the model this order is stable against every small turn, so no spiral, canting or other order lies lower.", "The magnons are from linear spin-wave theory without anisotropy. The long waves' speed in the slowest direction couldn't be settled. The higher magnons would be broadened by the electrons' spin flips.", "The response is on a k-mesh of 243 points, with a smearing of 0.1 eV.", "A metal's distant couplings converge slowly. In our test on 142 metals of up to 16 atoms, by the force theorem, a k-mesh 1.5 times as fine, with the couplings faded out by 36 Å, changed the mean-field temperature by a median 1%. It changed those stiffnesses and magnon speeds that we would give as values by a median 3%, and one in ten by over 14%, and it reversed the order's stability against small turns in 9 of the metals."]}, "run_times": {"this_property": ["r²SCAN single point (22 atoms, 75 k-points, spin-polarised, light settings): 11 s on 4 vCPUs (AMD EPYC).", "r²SCAN single point with exchange couplings (22 atoms, 243 k-points, spin-polarised): 8.3 min on 8 vCPUs (Intel Xeon).", "UppASD, classical Heisenberg Monte Carlo temperature scan with the model's ground state and spin waves (2 spins and 288 couplings per cell, supercells of some thousands of spins): 2.9 min on 2 vCPUs (AMD EPYC).", "Together these used 73 vCPU-minutes."]}}